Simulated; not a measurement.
{"formula": "HoIBr2", "space_group": "C2/m", "property": "relaxed structure and formation energy", "method": {"name": "r²SCAN+rVV10", "program": "our DFT code", "known_error": "On layered crystals in our tests, it missed measured formation enthalpies by 0.08 eV per atom and volumes by 1.9% on average. Its competing phases and elements may have used any of our builds. Put on one zero, their energies agreed within 0.13 meV per atom in nine of ten, but about one magnetic run in fifty ended in another state."}, "notes": ["A learned potential took the relaxation's first steps, and DFT finished it. No distortion of lower symmetry was looked for, except any that an order of spins or orbitals brings, so the crystal may be unstable against one.", "The values with spin–orbit coupling rest on a further run, with no atom moved. All the others leave it out. In our tests on six compounds, our DFT code and VASP differed by 0.01 eV per atom on average in the coupling's effect on the formation energy.", "The hull is built from a list of measured and predicted phases of these elements, in the same method. Most of those were relaxed by a learned potential and then loosely by DFT, which in a few left the potential's cell as it was.", "Our list of phases has no other structure of this formula, so none was compared.", "Ho is calculated as trivalent, with its 4f electrons held in the core, so their moment and levels are left out. Its PAW file is pslibrary's, regenerated with an added f projector that was set by agreement with VASP.", "Holding 4f in the core leaves false steps in formation energy from one lanthanide to the next. The energy above the hull mostly cancels these steps. A frozen 4f shell overstates the lanthanides' contraction. In our r²SCAN tests against measured cells, insulators' volumes were typically 2% too large with Pr or Nd and 1 to 2% too small with Dy to Tm, against 0.5% too large with Y, La or Lu.", "The gap in r²SCAN+rVV10 is usually too narrow, but the 4f levels that are left out, above all Pr's and Tb's, can really lie inside a wide gap, and make the real one narrower still.", "With spin–orbit coupling a gap in r²SCAN+rVV10 is usually too narrow, so it needn't be nearer the real one than the gap without.", "Its values with spin–orbit coupling are our DFT code's without it, plus the changes that VASP finds in r²SCAN, since our DFT code can't add it with our PAW files that hold 4f electrons in the core."], "structure": {"cell": {"a": 7.016, "b": 12.755, "c": 6.856, "beta": 106.54}, "sites": [["Ho", "4g", 0, 0.1688, 0], ["I", "4i", 0.2353, 0, 0.2681], ["Br", "8j", 0.257, 0.1806, 0.7591]], "relaxed_in": "r²SCAN+rVV10", "before_relaxation": {"source": "a calculated one, made by putting other elements into a structure from the Materials Project or the Crystallography Open Database and relaxing it with the learned potential PET-OMat", "space_group": "C2/m", "cell": {"a": 7.171, "b": 13.186, "c": 7.662, "beta": 107.36}, "sites": [["Ho", "4g", 0, 0.1688, 0], ["I", "4i", 0.224, 0, 0.2433], ["Br", "8j", 0.2489, 0.1873, 0.781]]}}, "values": {"formation_energy_eV_per_atom": -1.954, "energy_above_hull_meV_per_atom": 2, "band_gap_eV": 3.6, "gap_is_direct": false, "least_direct_gap_eV": 3.82, "density_g_per_cm3": 5.1, "volume_Å3_per_atom": 36.76, "magnetic_order_without_4f_moments": "none", "formation_energy_with_spin_orbit_eV_per_atom": -1.94, "band_gap_with_spin_orbit_eV": 3.35, "least_direct_gap_with_spin_orbit_eV": 3.7, "dimensions_of_bonding": 2, "is_polar": false, "nearest_neighbours_Å": {"Ho–Br": 2.77, "Ho–I": 3.0}, "neighbours": {"Ho": "4 Br (2 at 2.77 and 2 at 2.78 Å) and 2 I at 3.00 Å [HoBr₄I₂ octahedron, angles 86 to 94°]", "I": "2 Ho at 3.00 Å (92° apart)", "Br": "2 Ho at 2.77 and 2.78 Å (94° apart)"}, "lowest_mixture_of_other_formulas": [{"formula": "HoBr3", "space_group": "C2/m", "share_of_atoms": 0.667, "formation_energy_eV_per_atom": -2.129, "structure_is_by_analogy": true}, {"formula": "HoI3", "space_group": "R-3", "share_of_atoms": 0.333, "formation_energy_eV_per_atom": -1.611, "structure_is_by_analogy": true}], "energy_above_that_mixture_meV_per_atom": 2}, "notes_on_the_results": {"notes": ["Through its 2 I and 4 Br, Ho shares edges with 3 Ho.", "The strongest bonds, judged by their lengths, form layers, and the shortest contact between those is Br–Br at 3.95 Å.", "The formation energy is relative to hcp Ho (taken without spin, though weak 5d moments would lower that metal by about 20 meV per atom in r²SCAN with 4f frozen), solid I₂ and solid Br₂.", "No moments survive from a start with parallel spins.", "The band gap is indirect, from Γ to the zone-boundary point k = (0, 1, 0). The least direct gap lies at a point near k = (0.08, 1, 0.01). Here k is in the reciprocal axes of the conventional cell.", "In VASP's r²SCAN, the gap with spin–orbit coupling is 3.40 eV, against 3.65 eV without it. Its band edges weren't searched for again with spin–orbit coupling, so its gap with that may be too wide."]}, "run_times": {"relaxation_and_ground_state": ["The learned potential PET-OMat, first guess at the structure, which DFT may not use (8 atoms): 12 s on 4 vCPUs (Intel Xeon).", "Our DFT code, r²SCAN+rVV10 single point (8 atoms, 30 k-points, spin-polarised): 14 s on 4 vCPUs (Intel Xeon).", "Our DFT code, r²SCAN+rVV10 relaxation, 2 runs (8 atoms): 11 s (36 k-points, 2 steps) and 33 s (30 k-points, 9 steps) on 4 vCPUs (Intel Xeon).", "Our DFT code, r²SCAN+rVV10 relaxation (8 atoms, 135 k-points, 2 steps): 10 s on 16 vCPUs (Intel Xeon).", "Our DFT code, r²SCAN+rVV10 single point with band energies (8 atoms, 36 k-points, bands at 65 k-points): 5 s on 16 vCPUs (AMD EPYC).", "Our DFT code, r²SCAN+rVV10 single point with band energies, 2 runs (8 atoms, 36 k-points): 14 s (bands at 10 k-points) and 15 s (bands at 15 k-points) on 4 vCPUs (Intel Xeon)."]}}